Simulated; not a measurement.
{"formula": "Ag5VS4F2", "space_group": "Amm2", "property": "Seebeck coefficient against doping and temperature", "of": {"carriers": "electrons"}, "method": {"name": "Boltzmann equation at a constant relaxation time, on r²SCAN's bands with spin–orbit coupling", "program": "The DFT code and BoltzTraP2 26.3.1", "known_error": "In our tests on 18 doped crystals with gaps under 1 eV in r²SCAN, it missed 76 measured coefficients by 24 μV/K in the median, and nine in ten by under 100."}, "notes": ["BoltzTraP2 interpolated the bands from 279 k-points that symmetry leaves distinct, and misses further points near the edges by about 2 meV.", "Each mass is that of one parabolic band with as many electrons and the same conductivity or Seebeck coefficient. Those are of the electrons alone, and count the undoped crystal's own among them.", "The values without an axis are for grains of all orientations side by side.", "While one sign of carrier conducts, the coefficient depends on how the relaxation time changes with energy, and not on its length. The second set of values has scattering in proportion to the density of states, which in doped crystals missed measurements by more, nearly always falling short, and sometimes had the wrong sign.", "Doping only moves the Fermi level in the static crystal's bands, which is crude at 10²¹ per cm³. Phonon drag and polarons are left out, and whether the crystal can be so doped or so heated isn't calculated.", "The remaining notes are on the crystal's structure and ground state.", "r²SCAN puts Cu's and Ag's filled d levels too high, so such a compound's gap is typically 0.6 to 1.1 eV too narrow, and can close."], "caution": "Some of these results are doubtful; see the notes after them.", "structure": {"cell": {"a": 6.913, "b": 11.184, "c": 5.92}, "sites": [["Ag", "2a", 0, 0, 0], ["Ag", "8f", 0.2535, 0.1921, 0.4691], ["V", "2b", 0.5, 0, 0.9067], ["S", "4c", 0.2475, 0, 0.6884], ["S", "4e", 0.5, 0.1558, 0.125], ["F", "4d", 0, 0.186, 0.1928]], "relaxed_in": "r²SCAN", "starting_structure": "a calculated one, made by putting other elements into a structure from the Materials Project or the Crystallography Open Database and relaxing it with the learned potential PET-OMat"}, "values": {"net_doping_per_cm3": [1e+18, 1e+19, 1e+20, 1e+21], "seebeck_coefficient_microvolt_per_K": {"300 K": [-481, -286, -119, -46], "600 K": [-52, -329, -206, -86], "900 K": [12, -63, -240, -119]}, "seebeck_coefficient_with_scattering_by_density_of_states_microvolt_per_K": {"300 K": [-424, -232, -74, -6], "600 K": [-313, -305, -136, -20], "900 K": [-194, -213, -177, -41]}, "seebeck_coefficient_by_axis_microvolt_per_K": {"a": {"300 K": [-481, -287, -119, -27], "600 K": [32, -303, -195, -55], "900 K": [65, -7, -210, -86]}, "b": {"300 K": [-485, -291, -126, -59], "600 K": [-77, -351, -228, -108], "900 K": [-13, -92, -271, -143]}, "c": {"300 K": [-478, -283, -114, -42], "600 K": [-104, -331, -196, -78], "900 K": [-8, -80, -230, -107]}}, "conductivity_over_relaxation_time_1e18_per_ohm_m_s": {"300 K": [0.029, 0.29, 2.7, 21], "600 K": [0.13, 0.29, 2.5, 21], "900 K": [0.91, 0.94, 2.5, 19]}, "conductivity_over_relaxation_time_by_axis_1e18_per_ohm_m_s": {"a": {"300 K": [0.025, 0.25, 2.3, 15], "600 K": [0.13, 0.25, 2.1, 13], "900 K": [0.8, 0.81, 1.9, 12]}, "b": {"300 K": [0.026, 0.26, 2.5, 27], "600 K": [0.12, 0.28, 2.5, 27], "900 K": [0.94, 0.99, 2.7, 26]}, "c": {"300 K": [0.037, 0.37, 3.4, 22], "600 K": [0.15, 0.35, 3.0, 21], "900 K": [0.98, 1.0, 2.8, 19]}}, "undoped_seebeck_coefficient_microvolt_per_K": {"300 K": 78, "600 K": 40, "900 K": 21}, "undoped_seebeck_coefficient_with_scattering_by_density_of_states_microvolt_per_K": {"300 K": -554, "600 K": -287, "900 K": -191}, "undoped_seebeck_coefficient_by_axis_microvolt_per_K": {"a": {"300 K": 295, "600 K": 122, "900 K": 74}, "b": {"300 K": -10, "600 K": 18, "900 K": -3}, "c": {"300 K": -84, "600 K": -16, "900 K": 1}}, "undoped_conductivity_over_relaxation_time_1e18_per_ohm_m_s": {"300 K": 0.00073, "600 K": 0.13, "900 K": 0.9}, "undoped_conductivity_over_relaxation_time_by_axis_1e18_per_ohm_m_s": {"a": {"300 K": 0.00082, "600 K": 0.13, "900 K": 0.8}, "b": {"300 K": 0.00058, "600 K": 0.12, "900 K": 0.94}, "c": {"300 K": 0.00078, "600 K": 0.14, "900 K": 0.97}}, "undoped_carriers_of_each_sign_per_cm3": {"300 K": 1.2e+16, "600 K": 2.5e+18, "900 K": 2e+19}, "fermi_level_above_the_conduction_band_bottom_eV": {"300 K": [-0.08, -0.02, 0.07, 0.29], "600 K": [-0.16, -0.1, 0.04, 0.27], "900 K": [-0.15, -0.13, -0.01, 0.25]}, "conductivity_mass_in_electron_masses": {"300 K": [0.96, 0.96, 1.0, 1.3], "600 K": [1.1, 1.1, 1.1, 1.4], "900 K": [1.2, 1.2, 1.2, 1.5]}, "seebeck_mass_in_electron_masses": {"300 K": [0.91, 0.91, 0.96, 1.5], "600 K": [1.0, 1.0, 1.1, 1.5], "900 K": [1.2, 1.2, 1.2, 1.5]}, "highest_power_factor_over_relaxation_time_1e10_W_per_m_K2_s": {"300 K": 4.4, "600 K": 15, "900 K": 27}, "doping_at_that_power_factor_per_cm3": {"300 K": 1e+21, "600 K": 1e+21, "900 K": 9e+20}, "seebeck_coefficient_at_that_power_factor_microvolt_per_K": {"300 K": -46, "600 K": -88, "900 K": -127}, "with_a_coefficient_of_at_least_100_microvolt_per_K": {"highest_power_factor_over_relaxation_time_1e10_W_per_m_K2_s": {"300 K": 3.9, "600 K": 15}, "doping_at_that_power_factor_per_cm3": {"300 K": 1e+20, "600 K": 7e+20}, "seebeck_coefficient_at_that_power_factor_microvolt_per_K": {"300 K": -122, "600 K": -101}}, "gap_of_these_bands_eV": 0.43}, "ground_state": {"method": "r²SCAN", "program": "dft", "energy_above_hull_meV_per_atom": 197, "magnetic_order": "none"}, "notes_on_the_results": {"notes": ["The undoped crystal's own electrons and holes change the coefficient by 10 μV/K or more up to 10¹⁹ per cm³ at 600 K and up to 10²⁰ at 900 K, and the second set's often at heavier doping and lower temperature too. Those values, of which some even have their sign reversed, hang on the gap, and on giving electrons and holes the same relaxation time. r²SCAN usually makes a gap too narrow. HSE06 gives these bands a gap of 1.10 eV.", "The bands have a gap of 0.43 eV, against a gap of 0.45 eV without spin–orbit coupling.", "Within 0.3 eV of their bottom, the conduction bands have minima at the zone-boundary point k = (0.5, 1, 0) (one valley), at the zone-boundary point k = (0, 1, 0) (one valley, 0.18 eV higher) and at a point near k = (0.18, 1, 0) (2 valleys, 0.26 eV higher). Here k is in the reciprocal axes of the conventional cell. Valleys with a barrier of under 15 meV between them count as one.", "The undoped values hang on the gap, and the coefficient above all on the assumption that electrons and holes have the same relaxation time. At 300, 600 and 900 K the two sets disagree even in its sign, so the bands alone don't settle it. At 300 K they hold only for a perfect crystal, since a real one's defects can outnumber so few carriers.", "The highest power factor is sought among the dopings of 10¹⁷ to 10²¹ per cm³ that give the coefficient the carriers' own sign, and leave the Fermi level within 0.5 eV of the gap. At 300 K it is still rising at one of those limits. At 300 and 600 K its coefficient is under 100 μV/K in size, so the carriers' own conduction of heat would leave a poor thermoelectric."]}, "run_times": {"this_property": ["r²SCAN+SOC single point with band energies, 3 runs (12 atoms, 96 k-points): from 27 s (bands at 40 k-points) to 70 s (bands at 166 k-points) on 16 vCPUs (AMD EPYC), summing to 2.4 min.", "BoltzTraP2, band interpolation and Boltzmann transport (12 atoms, 18 bands, 279 irreducible k-points): 6 s on 4 vCPUs (AMD EPYC).", "BoltzTraP2, band interpolation and search for valleys (12 atoms, 18 bands, 279 irreducible k-points): 3 s on 4 vCPUs (AMD EPYC).", "Together these used 39 vCPU-minutes."]}}